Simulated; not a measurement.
{"formula": "Ba2Y2Zn8O13", "space_group": "Cm", "property": "orbital make-up of the electronic states", "method": {"name": "r²SCAN, with Löwdin's projections of the states", "program": "our DFT code", "known_error": "In our tests on 61 crystals, our DFT code and VASP agreed within 0.05 eV on a centre and 1 point on a share nine times in ten, but another choice of orbitals often changes a share by 10 to 60% of itself, and typically moves a centre by 0.1 eV, or by 0.3 for an early metal's d and 0.7 for a metal's p."}, "notes": ["Our DFT code projects the states on free atoms' orbitals, made orthogonal by Löwdin's method, and our own script averages over energy, so counts and shares are approximate.", "A shell's centre is the mean energy of the middle 80% of its filled states, over all its element's atoms, and its marks are the means around their 10% and 90% points. Its count includes its share of the bonds, so a formally empty shell has one too.", "What a shell has below the lowest energy that is counted, as in the 2s bands of N, O and F, is left out, so its count can be short.", "In our tests against measurement (in arXiv:1505.05245 and arXiv:2007.11150), r²SCAN put the d states of Zn and Cd 1.6 to 3.2 eV too high.", "Energies are from the valence-band top, and states are counted down to −12 eV, or −17 for Ba 5p and Zn 3d. A shell may have gaps between its marks, so its centre is a mean and needn't be a level. Weight in a distant band can pull a mark far out, and the centre too.", "The shares of the highest filled and the lowest empty state are means over any states that are degenerate with them. Those within 0.3 eV can differ, since a flatter band nearby can outweigh that state.", "The empty d shell of Ba is projected on for the shares, and not for the counts.", "The d shells of Ba and Y are wide enough to take in part of the neighbours' states, so their weight in the filled states can be too high.", "These states are calculated without spin–orbit coupling, which would split Ba 5p.", "The remaining notes are on the crystal's structure and ground state.", "The gap of an oxide of Zn, Cd, In or tetravalent Sn in r²SCAN is often half the real one."], "caution": "Some of these results are doubtful; see the notes after them.", "values": {"filled_shells": {"Ba 5p": {"electrons_per_atom": 5.9, "centre_eV": -11.38, "lower_mark_eV": -11.6, "upper_mark_eV": -10.9}, "Y 4d": {"electrons_per_atom": 1.2, "centre_eV": -2.83, "lower_mark_eV": -5.4, "upper_mark_eV": -1.0}, "Zn 3d": {"electrons_per_atom": 9.9, "centre_eV": -4.72, "lower_mark_eV": -5.9, "upper_mark_eV": -2.2}, "O 2p": {"electrons_per_atom": 5.3, "centre_eV": -2.39, "lower_mark_eV": -5.4, "upper_mark_eV": -0.6}}, "shares_within_0.3_eV_of_the_valence_band_top_percent": {"O 2p": 78, "Zn 3d": 18, "Y 4d": 1, "Ba 5d": 1, "the rest": 2}, "shares_within_0.3_eV_of_the_conduction_band_bottom_percent": {"O 2p": 15, "Ba 5d": 7, "Y 4d": 3, "Zn 3d": 2, "the rest": 73}, "shares_of_the_highest_filled_state_percent": {"O 2p": 79, "Zn 3d": 18, "Y 4d": 1, "the rest": 2}, "shares_of_the_lowest_empty_state_percent": {"O 2p": 11, "Ba 5d": 6, "Y 4d": 2, "Zn 3d": 2, "the rest": 79}}, "structure": {"cell": {"a": 10.97, "b": 6.388, "c": 10.146, "beta": 90.23}, "sites": [["Ba", "2a", 0, 0, 0], ["Ba", "2a", 0.3312, 0, 0.4948], ["Y", "2a", 0.3061, 0, 0.1337], ["Y", "2a", 0.9953, 0, 0.6271], ["Zn", "2a", 0.5038, 0, 0.785], ["Zn", "2a", 0.6582, 0, 0.5516], ["Zn", "2a", 0.6858, 0, 0.065], ["Zn", "2a", 0.8381, 0, 0.3066], ["Zn", "4b", 0.0712, 0.2502, 0.3147], ["Zn", "4b", 0.2509, 0.2391, 0.8078], ["O", "2a", 0.1717, 0, 0.281], ["O", "2a", 0.1905, 0, 0.7101], ["O", "2a", 0.6616, 0, 0.2515], ["O", "2a", 0.674, 0, 0.7493], ["O", "2a", 0.8258, 0, 0.4964], ["O", "4b", 0.0486, 0.2704, 0.5032], ["O", "4b", 0.2091, 0.2314, -0.0024], ["O", "4b", 0.4174, 0.2591, 0.2154], ["O", "4b", 0.4294, 0.2631, 0.7912]], "relaxed_in": "r²SCAN", "starting_structure": "a calculated one from the Materials Project"}, "ground_state": {"method": "r²SCAN", "program": "our DFT code", "energy_above_hull_meV_per_atom": 45, "magnetic_order": "none"}, "notes_on_the_results": {"notes": ["The highest energy at which Ba 5p holds most of the states is −11.13 eV, and the next band begins 4.85 eV above that.", "The rest of the states lies in shells that aren't named, such as most elements' outer s, or in no orbital, as between the atoms. At the conduction-band bottom it is so large that the named shells are a poor description. Most metals' empty p shells aren't projected on, so their neighbours' counts and shares take in part of that weight.", "The remaining notes are on the crystal's structure and ground state.", "The crystal's relaxation moved far from the starting structure."]}, "run_times": {"this_property": ["Our DFT code, r²SCAN single point with density of states, 2 runs (25 atoms, 75 k-points, 600-point k-mesh for the density of states): 2.0 to 2.8 min each on 16 vCPUs.", "Of these, the runs added for the analysis of the shells (methods run: r²SCAN) used 45 vCPU-minutes.", "Of these, the runs added for the analysis of the band edges (methods run: r²SCAN) used 33 vCPU-minutes.", "A calculation may also rest on runs that weren't added for it."]}}